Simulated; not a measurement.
{"material": "amorphous Hf₀.₆Zr₀.₄O₂ on monolayer MoS₂", "family": "amorphous insulators on monolayer channels", "design": {"channel": "MoS2", "host": "Hf", "guest": "Zr", "share": 0.4, "nitrogen": 0}, "what": "one periodic stack of amorphous Hf₀.₆Zr₀.₄O₂ and monolayer MoS₂, with two interfaces", "formula": "Hf21Mo12Zr14H8O74S24", "method": "A stack is periodic, with one perfect trigonal prismatic sheet of 12 formula units between the two faces of a film of the insulator. The film was melted and quenched alone by the learned potential PET-MAD, with every mass set to 25 u, and four hydrogens on each face, which extra anions balance (two H₂O in an oxide). Restraints kept it within 21 Å, the anions apart, and each hydrogen on an anion near its face. That potential, with D3's dispersion, laid the sheet on the film and set the stack's height. Then r²SCAN+rVV10 relaxed its atoms for up to about eight steps at Γ, and r²SCAN at one other k-point lined up the sheet and the film's middle by the potentials at their atoms. The insulator's edges are medians over 6 cells of the glass alone, which PET-MAD quenched and r²SCAN relaxed. They are from PBE0 with 1/ε∞ of exact exchange, in one snapshot of PET-MAD's zero-point and 300 K vibrations. The sheet is cut from the 2H crystal, as r²SCAN+rVV10 relaxes that. Its edges are the free sheet's in HSE06, each moved as spin–orbit coupling moves r²SCAN's. The code is our DFT code, but for the crystal, the spin–orbit shifts and the glass's ε∞, which are VASP's.", "check_against_measurements": {"summary": "This method failed its check, against 20 barriers for holes by photoemission on MoS₂ and WS₂ of one or more layers. A change of insulator was 1.31 eV off (root mean square), where 0.5 was allowed and predicting no change gives 1.28. The values were 1.0 eV off, and the worst, one each of TiO₂ and ZnO, 2.5 eV. Three changes of channel on silica were 0.95 eV off, against 0.57. Six conduction edges by internal photoemission were from 0.4 eV too low to 1.4 eV too high. These figures are from before hydrogen was tethered to the anions in the melt. The channel's gap, which the barrier for electrons subtracts, is unchecked, as are the density, the permittivity and the bonds.", "properties": {}}, "caveats": ["The barriers rest on the dipoles of the film's faces, which the potential and the assumed amount of hydrogen set, and the standard errors leave that out. The potential feels no long-range field, and nothing keeps a film unpolarised. So a stack's barriers are for the film's middle, between faces whose own can differ by 2 eV. An insulator that is grown on a sheet may meet it quite differently, and its screening of the sheet's gap isn't included.", "A stack has a gap if r²SCAN gives it over 0.3 eV at its one k-point. The others are averaged in, and the mean is unsound if they are the majority.", "By our own rule, a cell is partly crystallised if its cations' strongest Bragg peak is over half a perfect crystal's. Glassy ones have 0.15 to 0.4 of it, and some lie between.", "The hybrid's gaps of these glasses can miss those of real films by about 2 eV either way. Silica's is 9.9 eV against a measured 8.9 (Afanas'ev and Stesmans, 2000).", "The quick quench leaves defects in some films, such as molecules of water, or silicon with under four anions."], "against_photoemission": "This very pair wasn't compared. In the check's Hf₀.₆₄Al₀.₃₆O₁.₈₂ on multilayer MoS₂, the barrier for holes is 0.34 eV below one group's measured value. In the check's HfO₂ on multilayer MoS₂, the barrier for holes is 0.19 eV above the median of 2 series of measurements (whose values span 0.2 eV). This design may miss by another amount.", "this_stack": {"electron_barrier_ev": 2.143, "hole_barrier_ev": 1.566, "r2scan_gap_at_one_k_point_ev": 2.124}, "mean_of_all_stacks": {"electron_barrier_ev": 2.072, "hole_barrier_ev": 1.637, "percent_with_a_gap": 100.0}, "partly_crystallised": false, "strongest_bragg_peak_of_the_cations": 0.344, "closest_pair_across_without_hydrogen": {"atoms": "S–O", "angstrom": 2.97}, "hydrogens_on_no_anion": 0, "oxygens_with_two_or_more_hydrogens": 1, "quench_ps": 14.4, "structure_from_learned_potential": {"lattice_angstrom": [[11.0, 0.0, 0.0], [-5.5, 9.526, 0.0], [0.0, 0.0, 23.624]], "sites_fractional": [["Mo", 0.1749, 0.6661, 0.0531], ["S", 0.8418, 0.3329, 0.9872], ["S", 0.8442, 0.3356, 0.1174], ["Mo", 0.3414, 0.9982, 0.0537], ["S", 0.0091, 0.6666, 0.9869], ["S", 0.0088, 0.667, 0.1189], ["Mo", 0.1758, 0.1655, 0.0535], ["S", 0.8416, 0.8308, 0.9871], ["S", 0.843, 0.8329, 0.119], ["Mo", 0.3422, 0.4989, 0.0536], ["S", 0.01, 0.1657, 0.9869], ["S", 0.0077, 0.1654, 0.1184], ["Mo", 0.5074, 0.8307, 0.0527], ["S", 0.1765, 0.5001, 0.9872], ["S", 0.1746, 0.4992, 0.1189], ["Mo", 0.5095, 0.333, 0.0543], ["S", 0.1763, 0.9998, 0.9877], ["S", 0.1749, 0.999, 0.1192], ["Mo", 0.6757, 0.666, 0.0537], ["S", 0.3428, 0.3321, 0.9884], ["S", 0.3416, 0.3324, 0.1198], ["Mo", 0.8417, 0.9974, 0.0524], ["S", 0.5088, 0.6646, 0.9875], ["S", 0.5087, 0.6663, 0.1193], ["Mo", 0.6754, 0.1646, 0.053], ["S", 0.3413, 0.8326, 0.9875], ["S", 0.3416, 0.8317, 0.1193], ["Mo", 0.8428, 0.5014, 0.0529], ["S", 0.5084, 0.1651, 0.9885], ["S", 0.5091, 0.1652, 0.1195], ["Mo", 0.0089, 0.8325, 0.0529], ["S", 0.6757, 0.5004, 0.9884], ["S", 0.6769, 0.5007, 0.1198], ["Mo", 0.0096, 0.3329, 0.0524], ["S", 0.6744, 0.9976, 0.9868], ["S", 0.6743, 0.9956, 0.1177], ["O", 0.1256, 0.224, 0.5976], ["O", 0.504, 0.3254, 0.4872], ["Zr", 0.3267, 0.8117, 0.3079], ["O", 0.5366, 0.5499, 0.2613], ["Zr", 0.9728, 0.615, 0.3406], ["O", 0.1295, 0.6972, 0.2857], ["O", 0.4403, 0.7308, 0.6643], ["Zr", 0.4151, 0.3725, 0.8227], ["Hf", 0.591, 0.3293, 0.6985], ["Hf", 0.6181, 0.7064, 0.4322], ["O", 0.4436, 0.9511, 0.7798], ["O", 0.7141, 0.0149, 0.7054], ["O", 0.0491, 0.4765, 0.3725], ["O", 0.7471, 0.2933, 0.7302], ["O", 0.2844, 0.8803, 0.6909], ["Hf", 0.9937, 0.0159, 0.7821], ["O", 0.1634, 0.0071, 0.7991], ["O", 0.3334, 0.7909, 0.3903], ["O", 0.9818, 0.9328, 0.6075], ["O", 0.6664, 0.0491, 0.4983], ["Hf", 0.3416, 0.3194, 0.4327], ["O", 0.3164, 0.597, 0.7641], ["O", 0.7452, 0.856, 0.2503], ["Zr", 0.6381, 0.3005, 0.437], ["O", 0.6577, 0.7361, 0.6992], ["O", 0.6059, 0.8459, 0.3857], ["Hf", 0.8579, 0.1588, 0.5278], ["Hf", 0.0044, 0.9286, 0.428], ["O", 0.344, 0.1646, 0.5745], ["Zr", 0.8571, 0.7677, 0.5504], ["O", 0.7702, 0.3347, 0.508], ["O", 0.0333, 0.6584, 0.7175], ["O", 0.8916, 0.3758, 0.6299], ["O", 0.6924, 0.5563, 0.5465], ["O", 0.5192, 0.7709, 0.4904], ["Zr", 0.2069, 0.2386, 0.6751], ["O", 0.9685, 0.6002, 0.5152], ["O", 0.6562, 0.6435, 0.3578], ["Hf", 0.2648, 0.5638, 0.3909], ["O", 0.4513, 0.2451, 0.7657], ["O", 0.8391, 0.1053, 0.6113], ["O", 0.2691, 0.6551, 0.5655], ["Hf", 0.4928, 0.3963, 0.5672], ["O", 0.9259, 0.8545, 0.7154], ["Hf", 0.3299, 0.034, 0.7543], ["O", 0.4982, 0.1131, 0.6857], ["O", 0.026, 0.7882, 0.3853], ["Hf", 0.1469, 0.1002, 0.5372], ["O", 0.3607, 0.9179, 0.495], ["Zr", 0.0656, 0.8134, 0.6658], ["O", 0.5997, 0.2799, 0.2831], ["Hf", 0.6164, 0.4625, 0.3082], ["O", 0.0267, 0.3695, 0.5306], ["O", 0.0286, 0.4995, 0.8343], ["O", 0.3826, 0.0216, 0.3046], ["O", 0.7096, 0.8162, 0.5862], ["Hf", 0.8169, 0.9262, 0.6573], ["O", 0.1779, 0.5994, 0.4625], ["O", 0.1962, 0.3444, 0.3831], ["Zr", 0.1644, 0.4281, 0.8007], ["O", 0.8984, 0.2429, 0.4399], ["O", 0.3587, 0.637, 0.3147], ["O", 0.8283, 0.8595, 0.8152], ["O", 0.2786, 0.409, 0.8621], ["O", 0.0642, 0.8832, 0.5083], ["Hf", 0.2161, 0.4433, 0.5711], ["O", 0.7217, 0.158, 0.2204], ["O", 0.0135, 0.1873, 0.8259], ["Zr", 0.9075, 0.4937, 0.7595], ["Hf", 0.3691, 0.0196, 0.6168], ["O", 0.2363, 0.4436, 0.6558], ["Hf", 0.6167, 0.119, 0.3055], ["O", 0.9591, 0.0602, 0.5035], ["O", 0.5398, 0.5485, 0.7801], ["Hf", 0.5142, 0.9316, 0.445], ["O", 0.844, 0.603, 0.8183], ["O", 0.4381, 0.3797, 0.6634], ["O", 0.5238, 0.3458, 0.88], ["O", 0.9918, 0.121, 0.7065], ["Hf", 0.1826, 0.7537, 0.5188], ["O", 0.1998, 0.1118, 0.4486], ["O", 0.4409, 0.5508, 0.5766], ["Zr", 0.9752, 0.2222, 0.369], ["Hf", 0.7473, 0.6907, 0.7637], ["O", 0.223, 0.0608, 0.6799], ["Hf", 0.8223, 0.4671, 0.5781], ["O", 0.8175, 0.5629, 0.2911], ["O", 0.9604, 0.0384, 0.3742], ["O", 0.8112, 0.7848, 0.4647], ["O", 0.2812, 0.3329, 0.5157], ["O", 0.5043, 0.3436, 0.3811], ["O", 0.5002, 0.9453, 0.6077], ["O", 0.814, 0.4604, 0.4064], ["O", 0.1891, 0.8517, 0.5932], ["O", 0.5319, 0.9082, 0.2809], ["O", 0.8243, 0.1951, 0.3171], ["Hf", 0.8654, 0.2292, 0.6858], ["O", 0.2595, 0.3311, 0.7542], ["Zr", 0.4921, 0.7653, 0.5761], ["O", 0.0077, 0.376, 0.7395], ["Zr", 0.5832, 0.7351, 0.2979], ["O", 0.5816, 0.1165, 0.3945], ["Zr", 0.4227, 0.5632, 0.7049], ["Hf", 0.9685, 0.4512, 0.4603], ["O", 0.7445, 0.5222, 0.7216], ["O", 0.418, 0.536, 0.4299], ["O", 0.9099, 0.6663, 0.614], ["Zr", 0.5003, 0.9154, 0.7052], ["O", 0.6236, 0.3422, 0.612], ["H", 0.816, 0.2191, 0.2347], ["H", 0.7003, 0.2141, 0.1952], ["H", 0.762, 0.942, 0.2331], ["H", 0.3503, 0.0864, 0.3116], ["H", 0.0029, 0.1794, 0.8665], ["H", 0.8874, 0.6485, 0.8532], ["H", 0.5617, 0.3121, 0.9083], ["H", 0.0375, 0.5474, 0.8694]]}, "structure_after_r2scan": {"lattice_angstrom": [[11.0, 0.0, 0.0], [-5.5, 9.526, 0.0], [0.0, 0.0, 23.624]], "sites_fractional": [["Mo", 0.1991, 0.6708, 0.0457], ["S", 0.8661, 0.3378, 0.9793], ["S", 0.8668, 0.3383, 0.1112], ["Mo", 0.3654, 0.0035, 0.0456], ["S", 0.0324, 0.6706, 0.9792], ["S", 0.0324, 0.6712, 0.1117], ["Mo", 0.1997, 0.171, 0.0461], ["S", 0.8657, 0.8367, 0.9791], ["S", 0.8664, 0.838, 0.1117], ["Mo", 0.3657, 0.5044, 0.0462], ["S", 0.0337, 0.1714, 0.9794], ["S", 0.0319, 0.1705, 0.1116], ["Mo", 0.5325, 0.8369, 0.0451], ["S", 0.1998, 0.505, 0.9797], ["S", 0.1988, 0.5044, 0.1121], ["Mo", 0.533, 0.3385, 0.0461], ["S", 0.1997, 0.005, 0.9794], ["S", 0.1989, 0.0035, 0.1118], ["Mo", 0.6995, 0.6711, 0.0459], ["S", 0.366, 0.3381, 0.981], ["S", 0.3661, 0.3379, 0.1125], ["Mo", 0.866, 0.0035, 0.045], ["S", 0.5322, 0.6696, 0.9794], ["S", 0.533, 0.6717, 0.112], ["Mo", 0.6998, 0.1703, 0.0454], ["S", 0.3654, 0.8371, 0.9794], ["S", 0.3662, 0.8372, 0.1118], ["Mo", 0.8659, 0.5046, 0.0456], ["S", 0.5327, 0.171, 0.9802], ["S", 0.5325, 0.1707, 0.1112], ["Mo", 0.0326, 0.8377, 0.0454], ["S", 0.6993, 0.5046, 0.9799], ["S", 0.6999, 0.5051, 0.1123], ["Mo", 0.0332, 0.3381, 0.0454], ["S", 0.6992, 0.0037, 0.9789], ["S", 0.6996, 0.0023, 0.1107], ["O", 0.1186, 0.2229, 0.6004], ["O", 0.496, 0.3262, 0.4902], ["Zr", 0.3183, 0.8133, 0.3123], ["O", 0.5276, 0.5509, 0.2649], ["Zr", 0.9634, 0.613, 0.3436], ["O", 0.1221, 0.6929, 0.2898], ["O", 0.4317, 0.7277, 0.6671], ["Zr", 0.4088, 0.3703, 0.8239], ["Hf", 0.5845, 0.3261, 0.7006], ["Hf", 0.6105, 0.7055, 0.436], ["O", 0.4367, 0.951, 0.7827], ["O", 0.7064, 0.0118, 0.7077], ["O", 0.0415, 0.4744, 0.3754], ["O", 0.7393, 0.2898, 0.7335], ["O", 0.279, 0.8788, 0.6929], ["Hf", 0.9856, 0.0117, 0.7845], ["O", 0.1564, 0.0058, 0.8011], ["O", 0.326, 0.7919, 0.3946], ["O", 0.9751, 0.9311, 0.6098], ["O", 0.6601, 0.0481, 0.5012], ["Hf", 0.3333, 0.319, 0.4359], ["O", 0.311, 0.5952, 0.7671], ["O", 0.7353, 0.8547, 0.2523], ["Zr", 0.6299, 0.3011, 0.44], ["O", 0.6496, 0.733, 0.7017], ["O", 0.6003, 0.8459, 0.3898], ["Hf", 0.8513, 0.1574, 0.5305], ["Hf", 0.9979, 0.9287, 0.4308], ["O", 0.337, 0.1628, 0.5769], ["Zr", 0.8512, 0.7656, 0.5527], ["O", 0.7628, 0.3339, 0.5105], ["O", 0.0269, 0.6618, 0.7216], ["O", 0.8841, 0.3765, 0.6346], ["O", 0.685, 0.5549, 0.5495], ["O", 0.5105, 0.7695, 0.4933], ["Zr", 0.1987, 0.2361, 0.6778], ["O", 0.9614, 0.6, 0.518], ["O", 0.6472, 0.6418, 0.3617], ["Hf", 0.2569, 0.5622, 0.3939], ["O", 0.4451, 0.2425, 0.7677], ["O", 0.8336, 0.1047, 0.6141], ["O", 0.2615, 0.6531, 0.568], ["Hf", 0.4859, 0.3949, 0.5707], ["O", 0.9179, 0.8534, 0.7177], ["Hf", 0.323, 0.032, 0.7563], ["O", 0.4903, 0.1104, 0.6878], ["O", 0.019, 0.7868, 0.3885], ["Hf", 0.1399, 0.0988, 0.5399], ["O", 0.3554, 0.9193, 0.4993], ["Zr", 0.06, 0.8141, 0.6681], ["O", 0.5923, 0.2809, 0.2863], ["Hf", 0.608, 0.4635, 0.3114], ["O", 0.0172, 0.3691, 0.5343], ["O", 0.0258, 0.503, 0.836], ["O", 0.3734, 0.0221, 0.3079], ["O", 0.7021, 0.8138, 0.5886], ["Hf", 0.809, 0.9242, 0.659], ["O", 0.1705, 0.5976, 0.4654], ["O", 0.1886, 0.3434, 0.386], ["Zr", 0.1578, 0.4269, 0.8035], ["O", 0.8934, 0.2424, 0.4426], ["O", 0.3532, 0.6395, 0.3189], ["O", 0.823, 0.8543, 0.8181], ["O", 0.2726, 0.4048, 0.8644], ["O", 0.0586, 0.8823, 0.5108], ["Hf", 0.2073, 0.4414, 0.5743], ["O", 0.6972, 0.1492, 0.2192], ["O", 0.0081, 0.1858, 0.8277], ["Zr", 0.9016, 0.4928, 0.7613], ["Hf", 0.3641, 0.0173, 0.6182], ["O", 0.2278, 0.4408, 0.6591], ["Hf", 0.6091, 0.12, 0.3088], ["O", 0.9523, 0.0586, 0.5065], ["O", 0.5341, 0.5472, 0.7827], ["Hf", 0.5072, 0.9313, 0.4481], ["O", 0.8326, 0.5948, 0.8208], ["O", 0.4306, 0.3758, 0.6661], ["O", 0.5222, 0.3351, 0.8789], ["O", 0.9852, 0.1194, 0.7093], ["Hf", 0.1757, 0.7529, 0.5212], ["O", 0.1926, 0.1108, 0.4514], ["O", 0.4324, 0.5482, 0.581], ["Zr", 0.9677, 0.2224, 0.3707], ["Hf", 0.741, 0.6878, 0.7655], ["O", 0.2148, 0.0576, 0.682], ["Hf", 0.8158, 0.4657, 0.5813], ["O", 0.8091, 0.5644, 0.294], ["O", 0.9535, 0.0389, 0.3773], ["O", 0.8047, 0.7854, 0.4675], ["O", 0.2721, 0.3319, 0.5185], ["O", 0.4963, 0.3433, 0.3843], ["O", 0.4954, 0.9427, 0.6107], ["O", 0.8067, 0.4599, 0.409], ["O", 0.183, 0.8493, 0.5958], ["O", 0.5237, 0.9084, 0.2859], ["O", 0.8157, 0.1953, 0.3187], ["Hf", 0.858, 0.2263, 0.6891], ["O", 0.2558, 0.3318, 0.7566], ["Zr", 0.484, 0.7618, 0.5791], ["O", 0.0008, 0.3731, 0.7427], ["Zr", 0.5758, 0.7363, 0.302], ["O", 0.5757, 0.1169, 0.3977], ["Zr", 0.4157, 0.5603, 0.7073], ["Hf", 0.9608, 0.4501, 0.4631], ["O", 0.7379, 0.5195, 0.7229], ["O", 0.4097, 0.5352, 0.4332], ["O", 0.9036, 0.665, 0.6168], ["Zr", 0.4921, 0.9122, 0.7079], ["O", 0.6172, 0.3401, 0.6143], ["H", 0.7948, 0.2149, 0.2278], ["H", 0.6642, 0.1994, 0.1961], ["H", 0.7507, 0.9407, 0.2352], ["H", 0.3406, 0.0868, 0.3145], ["H", 0.0048, 0.1807, 0.8686], ["H", 0.8755, 0.6397, 0.856], ["H", 0.5782, 0.2909, 0.8764], ["H", 0.0427, 0.564, 0.8679]]}, "definitions": "The barrier for holes is the channel's valence edge less the insulator's, and that for electrons is the insulator's conduction edge less the channel's. By our own rule, the glass's valence edge passes over one filled level for every 20 anions, which in oxides usually puts it 0.2 to 0.7 eV under the highest, and with nitrogen can put it further. Its conduction edge passes over up to as many empty levels that are spread over fewer than ten atoms.", "run_times": ["r²SCAN and HSE06 on the channel in our DFT code, 2 runs (3 to 12 atoms): 8 to 30 s each on 16 vCPUs (AMD EPYC, Intel Xeon).", "melt, quench and vibrations of the glass with PET-MAD, 6 runs (99 atoms): 1,323 to 3,395 s each on 4 vCPUs (AMD EPYC, Intel Xeon).", "r²SCAN relaxation of the glass in our DFT code, 6 runs (99 atoms): 97 to 280 s each on 16 vCPUs (AMD EPYC, Intel Xeon).", "levels of the glass in our DFT code, once with HSE06 and twice with dielectric-dependent PBE0, 6 runs (99 atoms): 339 to 911 s each on 16 vCPUs (AMD EPYC, Intel Xeon).", "melt and quench of the film with PET-MAD, 16 runs (117 atoms): 685 to 2,008 s each on 4 vCPUs (AMD EPYC, Intel Xeon).", "relaxation of the sheet on the film with PET-MAD and D3, 16 runs (153 atoms): 316 to 652 s each on 4 vCPUs (AMD EPYC, Intel Xeon).", "r²SCAN+rVV10 relaxation of the stack in our DFT code, 16 runs (153 atoms): 73 to 204 s each on 16 vCPUs (AMD EPYC, Intel Xeon)."]}